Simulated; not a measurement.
{"formula": "Rb2NaCuBr5", "space_group": "Cmc2_1", "property": "Bader charges", "method": {"name": "r²SCAN+U+rVV10 (U = 3 eV on Cu), with Bader's analysis of the density", "program": "our DFT code", "known_error": "In our tests on over 100 crystals, our DFT code's and VASP's mean charges of an element differed by 0.01 e in the median, and by about 0.3 e at most, in perchlorates, where our DFT code's match a calculation with all the electrons."}, "notes": ["Sites are numbered by element in the order of the structure's list, and are given only where an element's atoms differ by 0.05 e or more.", "A Bader charge is not an oxidation state: in a salt it's usually smaller, and in an alloy it also counts how the atoms share the space.", "Our own script averages the atoms' charges, and gives any maximum of the density on a bond between two like atoms of a non-metal or metalloid to those atoms.", "The remaining notes are on the crystal's structure and ground state.", "In our tests on five chlorides and bromides, the gap in r²SCAN with a U was up to 1.5 eV too narrow.", "r²SCAN+U+rVV10 can choose the wrong magnetic order, or give one to a crystal that really has none."], "caution": "The crystal's structure or ground state is in some doubt; see the notes after the results.", "values": {"mean_charges_e": {"Rb": 0.84, "Na": 0.87, "Cu": 0.77, "Br": -0.66}, "charges_of_unlike_sites_e": {"Br1": -0.48, "Br2": -0.82, "Br3": -0.63, "Br4": -0.82, "Br5": -0.56}, "mean_basin_volumes_Å3": {"Rb": 27.6, "Na": 9.8, "Cu": 14.3, "Br": 42.0}}, "structure": {"cell": {"a": 4.392, "b": 19.436, "c": 13.663}, "sites": [["Rb", "4a", 0, 0.1285, 0], ["Rb", "4a", 0, 0.1308, 0.3623], ["Na", "4a", 0, 0.2105, 0.7031], ["Cu", "4a", 0, 0.4299, 0.0676], ["Br", "4a", 0, 0.0476, 0.6408], ["Br", "4a", 0, 0.3045, 0.3364], ["Br", "4a", 0, 0.3081, 0.0522], ["Br", "4a", 0, 0.357, 0.6826], ["Br", "4a", 0, 0.5024, 0.9303]], "relaxed_in": "r²SCAN+U+rVV10 (U = 3 eV on Cu)", "starting_structure": "a calculated one from the Alexandria database"}, "ground_state": {"method": "r²SCAN+U+rVV10", "program": "our DFT code", "energy_above_hull_meV_per_atom": 58, "magnetic_order": "ferromagnetic", "kind_of_order_is_decided_in_this_method": false}, "notes_on_the_results": {"notes": ["The remaining notes are on the crystal's structure and ground state.", "The magnetic order is undecided, since the lowest states are too close to rank with confidence."]}, "run_times": {"this_property": ["Our DFT code, r²SCAN+U+rVV10 single point with Bader charges (18 atoms, 80 k-points, spin-polarised): 1.9 min on 16 vCPUs (Intel Xeon)."]}}